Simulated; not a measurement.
{"film": "amorphous In–Zn oxide (In:Zn = 1:3)", "defect": "one added H", "method": "Plane-wave PAW DFT in VASP 6.6.1, with the potentials In_d, Ga_d_GW, Zn, O and H, at 450 eV, in a periodic amorphous cell of about 72 metal atoms, made self-consistent at the one k-point (¼, ¼, ¼). Each run begins with a rough one in PBEsol, which in a charged cell gives a BRMIX warning, as it starts from neutral atoms. Every run is a single point at a structure that r²SCAN relaxed in our DFT code, in a cell that a learned potential had quenched. A defect's structure is a minimum from a search about one site. It needn't be the lowest there, nor its charge the stable one. The cell has one defect for about 100 O, and a uniform background cancels any charge. Its O are matched to the perfect film's by the least movement, which also names any vacant site, and a distance from the defect is from the nearest of that site and its H. r²SCAN and LAK are meta-GGAs, and HSE06 is a screened hybrid. A quadrupole coupling, as NMR sees it, is C_Q = eQV_zz/h, where V_zz is the largest principal value in size of the electric field gradient at the nucleus, with the atoms at rest and no spin. η is that tensor's asymmetry, from 0 to 1, and near 1 the sign of C_Q means little. Q is 2.85783 for ²H, −25.58 for ¹⁷O, 772 for ¹¹⁵In, 107 for ⁷¹Ga and 122 for ⁶⁷Zn, in mb (Pyykkö, Mol. Phys. 116, 1328, 2018), the last good to 8%. The cores are frozen, so their polarisation is left out. The atoms described are any H, any hydroxyl's O, the nearest metal to any H on metal and, where electrons are trapped, the nearby metal or pair of metals whose spheres gain most s electrons in r²SCAN. Beside an H, those must also match the metals that hold the electrons in our DFT code. If that leaves no O or no metal, the most changed one is added, which is that within 4 Å whose 1s level the defect moves most, up or down. In, Ga and Zn count as bonded to O within 2.65, 2.35 and 2.5 Å, and to H within 2.45, 2.2 and 2.25, and H to O within 1.3.", "film's_making": "The film is modelled by 7 cubic, periodic and stoichiometric cells of 153 atoms, with no surface and no hydrogen of their own. A learned potential cooled each from a melt, at 30 K/ps from 1,900 to 700 K, at no pressure. Most compositions were cooled more slowly, but those like this one then tend to crystallise. 3 more of this film's cells were dropped for beginning to crystallise. r²SCAN relaxed the cells to zero pressure, though a cube keeps a shear stress of about 1 GPa, and aged them: it put a vacancy (neutral, and +2) or a proton at each O, or a hydride beside each metal atom, relaxed, undid that and relaxed again, and kept any form that was over 0.04 eV lower with no O–O or metal–metal bond. A wider search can still find lower ones. A sputtered or ALD film isn't made so, and its structure may differ.", "known_errors": "Against PySCF's r²SCAN with all electrons in 11 small molecules, the gradients at In, Ga and Zn were on average 10 to 12% too small with the usual potentials, and 2 to 4% with semicore ones, which free the next s and p shells. With either they were about 4% too small at O, and 3% too large at H. In four cells of amorphous InGaZnO₄, semicore potentials raised In's by 10%, Ga's by 9% and Zn's by 4%. No value here is corrected for that. In five defects' cells with the usual potentials, a cutoff of 600 eV or four k-points moved an element's in r²SCAN by under 1% on average. No larger cell was tried, and no second code has repeated a film.", "lab_check": "Against seven measured couplings of Zn, Ga and O in crystalline oxides and hydroxides, r²SCAN's median miss was 20%, which misses our bar of 15%, LAK's 20% and HSE06's 18%. r²SCAN's were 20 to 26% too small at three Ga, 43% at the one Zn, and up to 17% too large at three O. With semicore potentials, which we tried afterwards, its median miss was 18%. We found none at In or H, or in a film.", "series": "Quadrupole couplings: added H atoms in amorphous In–Zn oxide (In:Zn = 1:3)", "cell": {"name": "cell 5, site 112", "atoms_with_no_defect": "In18 Zn54 O81", "side_Å": 12.4, "film's_density_g/cm³": 6.03}, "charge": "−1", "hydrogen_is": "a hydroxyl", "atoms_within_4_Å_of_the_defect_or_described_below,_by_their_numbers_in_this_cell,_xyz_in_Å": "H 153: 0.00 0.00 0.00; O 117: 0.27 0.98 0.06; O 78: -0.23 -1.51 0.04; Zn 61: 1.40 0.59 1.72; Zn 22: 1.08 1.20 -1.91; Zn 20: 0.67 -2.18 -1.45; In 5: -2.32 -1.45 -0.02; In 4: -1.44 2.30 -0.36; O 130: -2.54 0.46 -1.02; O 114: 1.58 -0.66 -2.31; Zn 46: 0.47 -2.42 1.55; O 94: 2.87 -0.55 0.86; O 81: 0.76 -0.96 2.83; O 113: -2.35 -0.70 2.07; Zn 41: 3.02 -0.91 -1.08; O 112: -0.02 2.83 -1.96; Zn 27: -2.15 0.00 -2.96; O 96: -0.59 1.90 3.09; O 128: -0.43 0.59 -3.63; O 137: 1.99 2.46 1.94; Zn 65: -1.04 -0.80 3.54; Zn 43: -2.38 1.27 2.71; O 121: 2.49 -2.90 -0.85; O 118: -3.17 2.07 1.13; Zn 66: 2.80 2.81 0.27; Zn 71: -2.50 -3.97 0.67", "about_this_form": ["In r²SCAN this form's highest filled level lies over the conduction edge or within 0.3 eV of it, so in a larger cell the band may take its electrons.", "The perfect film here is a lower form of the cell, to which the search for this defect led.", "Its H is bonded as at charge +1, and metals nearby trap the two further electrons. Except in Ga-rich films with no In, such forms nearly always lie over their site's form at +1 in HSE06, even with the Fermi level at the conduction edge."], "nuclei": [{"nucleus": "²H of atom 153", "is": "a hydroxyl's H", "neighbours_(and_how_many_O_each_metal_has)": "nearest O at 1.015 and 1.53 Å; its O has Zn at 2.04 Å (4 O), Zn at 2.14 Å (5 O), In at 2.21 Å (6 O)", "C_Q_MHz": {"r²SCAN": 0.161, "LAK": 0.156, "HSE06": 0.16}, "η": {"r²SCAN": 0.04, "LAK": 0.04, "HSE06": 0.04}}, {"nucleus": "¹⁷O of atom 117", "is": "a hydroxyl's O", "neighbours_(and_how_many_O_each_metal_has)": "Zn at 2.04 Å (4 O), Zn at 2.14 Å (5 O), In at 2.21 Å (6 O); H at 1.015 Å", "from_the_defect_Å": 1.01, "in_the_perfect_film": "Zn at 2.02 Å (4 O), In at 2.09 Å (4 O), Zn at 2.17 Å (5 O), In at 2.22 Å (6 O)", "moved_from_there_Å": 0.29, "in_the_perfect_film_in_r²SCAN": {"C_Q_MHz": 2.21, "η": 0.33}, "C_Q_MHz": {"r²SCAN": -2.92, "LAK": -3.19, "HSE06": -2.94}, "η": {"r²SCAN": 0.48, "LAK": 0.39, "HSE06": 0.52}}, {"nucleus": "¹¹⁵In of atom 5", "is": "a metal with a share of the trapped electrons", "neighbours": "O at 2.09, 2.17 and 2.23 Å; nearest metal Zn at 2.62 Å", "from_the_defect_Å": 2.74, "in_the_perfect_film": "O at 2.05, 2.05, 2.06 and 2.09 Å; nearest metal In at 3.10 Å", "moved_from_there_Å": 1.24, "s_electrons_gained_in_r²SCAN": 0.17, "in_the_perfect_film_in_r²SCAN": {"C_Q_MHz": -199, "η": 0.86}, "C_Q_MHz": {"r²SCAN": -256, "LAK": -278, "HSE06": -285}, "η": {"r²SCAN": 0.79, "LAK": 0.71, "HSE06": 0.71}}, {"nucleus": "⁶⁷Zn of atom 71", "is": "a metal with a share of the trapped electrons", "neighbours": "O at 1.91, 1.99 and 1.99 Å; nearest metal In at 2.62 Å", "from_the_defect_Å": 4.74, "in_the_perfect_film": "O at 1.88, 1.97, 1.99 and 2.14 Å; nearest metal Zn at 2.95 Å", "moved_from_there_Å": 0.35, "s_electrons_gained_in_r²SCAN": 0.05, "in_the_perfect_film_in_r²SCAN": {"C_Q_MHz": 26.2, "η": 0.71}, "C_Q_MHz": {"r²SCAN": 20.9, "LAK": 20.5, "HSE06": 20.6}, "η": {"r²SCAN": 0.88, "LAK": 0.89, "HSE06": 0.96}}], "other_atoms_within_4_Å": {"columns": "the atom (and its neighbours), its distance from the defect in Å, C_Q in MHz in the perfect film in r²SCAN, the same here in r²SCAN, LAK and HSE06, and η here in r²SCAN", "rows": ["O 78 (InZn2, was InZn3) 1.53 1.73 2.53 2.45 2.70 0.41", "Zn 61 (4 O) 2.29 -14.0 -17.5 -17.9 -18.1 0.08", "Zn 22 (5 O) 2.50 -28.6 -29.2 -29.8 -30.3 0.44", "Zn 20 (4 O) 2.70 14.3 23.6 24.1 24.3 0.71", "In 4 (6 O) 2.74 179 178 175 189 0.46", "O 130 (In2Zn2) 2.77 -2.02 2.88 2.70 2.98 0.93", "O 114 (Zn4) 2.88 1.90 2.52 2.33 2.61 0.43", "Zn 46 (4 O) 2.91 29.7 30.2 30.6 30.6 0.56", "O 94 (InZn3) 3.05 2.29 2.17 2.09 2.27 0.79", "O 81 (Zn4) 3.08 -1.54 -2.01 -1.89 -2.09 0.68", "O 113 (InZn3) 3.21 3.30 -3.01 -2.82 -3.11 0.49", "Zn 41 (4 O) 3.34 -26.0 -24.1 -24.4 -25.2 0.74", "O 112 (InZn3) 3.44 -1.36 -1.39 -1.33 -1.49 0.33", "Zn 27 (4 O) 3.66 11.4 10.7 10.9 11.2 0.85", "O 96 (In2Zn) 3.68 3.99 3.96 3.63 4.20 0.79", "O 128 (Zn4) 3.71 3.14 3.46 3.24 3.55 0.69", "O 137 (InZn3) 3.71 -1.29 1.35 1.30 1.38 0.51", "Zn 65 (4 O) 3.77 12.2 15.6 16.1 16.1 0.21", "Zn 43 (4 O) 3.82 23.0 19.8 20.2 20.0 0.56", "O 121 (Zn5) 3.91 1.97 2.79 2.67 2.88 0.35", "O 118 (InZn3) 3.95 2.27 2.29 2.27 2.30 0.43", "Zn 66 (3 O) 3.98 53.6 54.8 55.8 55.4 0.23"]}, "run_times": ["r²SCAN ground state, with core levels and field gradients, in VASP, 2 runs (153 to 154 atoms): 449 to 509 s each on 16 vCPUs (AMD EPYC, Intel Xeon).", "LAK ground state, with core levels and field gradients, in VASP (154 atoms): 714 s on 16 vCPUs (AMD EPYC).", "HSE06 ground state, with core levels and field gradients, in VASP (154 atoms): 2,920 s on 16 vCPUs (AMD EPYC)."]}